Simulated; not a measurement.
{"property": "core-level binding energies and their shifts (XPS)", "surface": "Ir(111), with a quarter layer of O in fcc hollows (2×2)", "species": "tBuOH (tert-butanol), adsorbed whole. Its O is bonded to 1 Ir of the surface. It donates 1 hydrogen bond.", "structure_from": "r²SCAN+rVV10 in our DFT code relaxed it, after a search with a learned potential. It's the lowest structure found in which the adsorbate stays whole, and its reactions, which may lead lower, weren't searched for. In that functional it lies at -1.20 eV from the clean slab and the free adsorbate.", "series": ["Core levels after adsorption of water and the alcohols, ROH, on Ir(111), with a quarter layer of O in fcc hollows (2×2), changing the group R"], "slab": "The slab was cut from the bulk crystal, with 4 atomic layers. The lowest 2 are held at the bulk's places. Here its cell has 64 Ir, 5 O, 4 C and 10 H in all, on 1.02 nm², which makes 0.98 of the added species per nm².", "definition": "A binding energy is the energy that takes one electron out of that atom's core shell, with the other electrons relaxed and the nuclei held, as in the main line of an X-ray photoelectron spectrum (XPS). It counts from the Fermi level. For a shift from a gas, the clean face's work function is added. A shift is this line less the other, so that a positive one is a higher binding energy. Its initial-state part is the change in the depth of the shell's Kohn–Sham level without a hole, and its final-state part is the rest, which is negative where the hole is better screened. Satellites, multiplets and vibrations are left out.", "method": "Plane-wave PAW DFT in VASP 6.6.1, in r²SCAN, RPBE and PBEsol, all on that one structure, with a cutoff of 450 eV, real-space projectors, Gaussian smearing of 0.15 eV, a shifted 3×3 mesh, and the Coulomb kernel cut off across the vacuum. The PAW files are Ir, O, C and H. Each energy is the difference of two self-consistent total energies, with and without the hole (ΔSCF). The hole is spherical and has no spin, and the rest of the core is frozen. The runs have no spin. The electron goes to the Fermi level. Our own classical correction, for a charge and its mirror image with the calculated dipole, takes out the repulsion of the hole's periodic images. Charges are Bader's, from critic2, and count the hole's own. They're only a rough guide to a shift, since a hole makes its atom's basin swell, and the border between two atoms of one element moves easily. So a species' gain of Bader electrons overstates what the hole draws from the slab, most of all where its atom is bonded to the surface. A bond here is a distance within about 0.4 Å of the sum of two covalent radii.", "scale": "The calculation gives only differences, so each functional is made to match one measured line of each element, which no shift depends on: O 1s at 539.9 eV in H2O gas (as given by Ozaki et al., 2016); C 1s at 290.84 eV in CH4 gas (as given by Wang and Chong, 2025); Ir 4f7/2 at 60.8 eV from the Fermi level in iridium (as given by the X-Ray Data Booklet).", "known_errors": "Our lab check was on faces of metals, clean and with atoms or small molecules. r²SCAN missed 19 measured shifts of the substrate's own top atoms by 0.07 eV on average, or 20% of their mean size (RPBE by 0.06 eV and PBEsol by 0.06 eV), and by 0.1 at most, and had the right sign in 15 of the 15 of 0.2 eV or more. It missed 34 binding energies by 0.20 eV on average, or 0.05% (RPBE by 0.26 eV and PBEsol by 0.27 eV), and by 0.7 at most. In a change of those from one species or surface to another it missed by 0.29 eV, or 23% of the changes' mean size. That met our own marks. It had no case like this one, with such a species on this sort of substrate, so these values' errors may be larger. On the molecules by which we chose the PAW files, r²SCAN's shifts differed on average from those of all-electron PySCF, whose whole core relaxes, by 0.03 eV for O (2%; 8 molecules; 0.05 eV in the final-state part alone) and 0.05 eV for C (1%; 10 molecules; 0.03 eV in the final-state part alone). No all-electron calculation has tested the frozen core of Ir. In tests on Al, Cu or Ru, a line moved by 0.02 eV on average and 0.07 at most with the holes twice as far apart, at the same coverage (6 holes, in PBEsol); by 0.01 eV on average and 0.02 at most with a finer k-mesh (6 holes, in PBEsol); by 0.04 eV on average and 0.14 at most with a cutoff of 600 eV and exact projectors (6 holes, in r²SCAN). At the top of a tall species the holes' distance moved one by 0.11 eV. No thicker slab of a metal was tested. No shift of a surface species from a free molecule was checked against measurements, and such a one also has the error of the face's vacuum level. The lines are for this coverage, and include the field of the species in the other cells. In three PBEsol tests outside metals, a quarter of the coverage moved a line by 0.14 to 0.37 eV, or 14 to 27% of the species' change to the vacuum level. A line also depends on its structure: bonds 0.02 Å shorter moved one molecule's Hf 4f by 0.22 eV.", "substrate": {"about": "Its own lines are of a hole in a supercell of 64 atoms of the bulk crystal, at the slab's calculated lattice. The scales' crystals have lattices of their own, so even a pure metal's line can differ a little from the one that sets its scale.", "binding_energy_eV": {"Ir 4f7/2": {"r²SCAN": 60.81, "RPBE": 60.81, "PBEsol": 60.81}}, "clean_face's_work_function_eV": {"r²SCAN": 5.71, "RPBE": 5.47, "PBEsol": 5.73}, "work_function_with_the_species_in_r²SCAN_eV": 4.61}, "lines": [{"line": "O 1s", "atom": "O1", "which_is": "O in tBuOH, bonded to H and C, and to Ir of the surface", "atoms_like_it_with_itself": 1, "bond_lengths_ang": {"H": [0.97], "C": [1.48], "surface Ir": [2.22]}, "hydrogen_bonds": ["donated to O, 2.03 Å from the H"], "height_over_the_clean_face's_outermost_heavy_atom_ang": 1.0, "binding_energy_eV": {"r²SCAN": 532.26, "RPBE": 532.31, "PBEsol": 532.33}, "shifts": [{"from": "free tBuOH's O bonded to H and C", "eV": {"r²SCAN": -0.3, "RPBE": -0.44, "PBEsol": -0.28}, "initial-state_part_in_r²SCAN_eV": 2.65, "final-state_part_in_r²SCAN_eV": -2.95}], "in_r²SCAN": {"bader_charge_without_and_with_the_hole_e": [-1.15, -0.77], "species'_gain_of_bader_electrons_with_the_hole": 0.31, "correction_for_the_hole's_images_already_included_eV": -0.08}}, {"line": "C 1s", "atom": "C2", "which_is": "C in tBuOH, bonded to O and 3 C", "atoms_like_it_with_itself": 1, "bond_lengths_ang": {"O": [1.48], "C": [1.51, 1.52, 1.52]}, "height_over_the_clean_face's_outermost_heavy_atom_ang": 2.3, "binding_energy_eV": {"r²SCAN": 286.26, "RPBE": 286.3, "PBEsol": 286.3}, "shifts": [{"from": "free tBuOH's C bonded to O and 3 C", "eV": {"r²SCAN": -0.23, "RPBE": -0.36, "PBEsol": -0.28}, "initial-state_part_in_r²SCAN_eV": 1.66, "final-state_part_in_r²SCAN_eV": -1.89}], "in_r²SCAN": {"bader_charge_without_and_with_the_hole_e": [0.43, -0.62], "species'_gain_of_bader_electrons_with_the_hole": 0.33, "correction_for_the_hole's_images_already_included_eV": -0.19}}, {"line": "C 1s", "atom": "C3", "which_is": "C in tBuOH, bonded to 3 H and C", "atoms_like_it_with_itself": 3, "bond_lengths_ang": {"H": [1.09, 1.09, 1.09], "C": [1.52]}, "height_over_the_clean_face's_outermost_heavy_atom_ang": 2.6, "doubt": "With a hole in every cell the work function is under 2 eV, so the species probably draws too many electrons. In one such test, putting the holes twice as far apart cut those by 30%, and the line by 0.11 eV.", "binding_energy_eV": {"r²SCAN": 284.41, "RPBE": 284.55, "PBEsol": 284.4}, "shifts": [{"from": "free tBuOH's C bonded to 3 H and C", "eV": {"r²SCAN": -0.36, "RPBE": -0.42, "PBEsol": -0.38}, "initial-state_part_in_r²SCAN_eV": 1.22, "final-state_part_in_r²SCAN_eV": -1.58}], "in_r²SCAN": {"bader_charge_without_and_with_the_hole_e": [0.01, -1.1], "species'_gain_of_bader_electrons_with_the_hole": 0.22, "range_of_the_like_atoms'_initial-state_shifts_from_this_one_eV": [-0.07, 0.18], "correction_for_the_hole's_images_already_included_eV": -0.28}}, {"line": "Ir 4f7/2", "atom": "Ir4", "which_is": "surface Ir bonded to 9 Ir, and to O of the species", "atoms_like_it_with_itself": 1, "bond_lengths_ang": {"Ir": "2.71 to 2.74", "species O": [2.22]}, "height_over_the_clean_face's_outermost_heavy_atom_ang": -1.2, "binding_energy_eV": {"r²SCAN": 60.42, "RPBE": 60.42, "PBEsol": 60.44}, "shifts": [{"from": "the substrate's own line", "eV": {"r²SCAN": -0.38, "RPBE": -0.39, "PBEsol": -0.36}, "initial-state_part_in_r²SCAN_eV": -0.4, "final-state_part_in_r²SCAN_eV": 0.02}], "in_r²SCAN": {"bader_charge_without_and_with_the_hole_e": [0.13, -0.03], "correction_for_the_hole's_images_already_included_eV": 0.0}}], "agreement_of_the_functionals": {"shifts_whose_sign_they_agree_on": 4, "shifts_whose_sign_they_disagree_on": 0, "their_mean_span": "0.09 eV, or 30% of the shifts' mean size"}, "clean_face's_top_atoms'_binding_energies_in_r²SCAN_eV": ["O bonded to 3 Ir, 0.0 Å deep: 530.22", "Ir bonded to O and 9 Ir, 1.2 Å deep: 60.71", "Ir bonded to 9 Ir, 1.3 Å deep: 60.08", "Ir bonded to 12 Ir, 3.4 Å deep: 60.88"], "structure": {"about": "In Å, with z along the outward normal. The atoms with lines are numbered, and the rest of the species and the slab's nearest atoms follow.", "cell_ang": [[10.844, 0.0, 0.0], [-5.422, 9.391, 0.0], [0.0, 0.0, 23.0]], "atoms": ["O1 0.00 0.00 0.00", "C2 0.25 -0.63 1.32", "C3 -0.86 -1.64 1.59", "Ir4 0.21 -0.37 -2.18", "C 0.22 0.53 2.30", "C 1.62 -1.27 1.26", "H 0.40 0.16 3.32", "H -0.75 1.03 2.29", "H 0.99 1.26 2.05", "H -1.84 -1.15 1.55", "H -0.83 -2.44 0.86", "H -0.73 -2.07 2.58", "H 1.63 -2.11 0.56", "H 2.37 -0.54 0.96", "H 1.88 -1.65 2.25", "H -0.86 0.45 0.05", "O -2.47 1.18 -0.94", "O 0.21 -3.52 -0.98", "O 2.91 1.20 -0.97", "Ir 0.21 -1.93 -4.40", "Ir 1.56 0.40 -4.40", "Ir -1.21 -2.70 -2.19", "Ir 1.63 -2.70 -2.19", "Ir 2.93 -0.44 -2.18", "Ir -1.14 0.41 -4.42", "Ir -2.52 -0.44 -2.19", "Ir 1.51 2.02 -2.19", "Ir -1.10 2.03 -2.21"]}, "run_times": ["the ground state of a slab in VASP, in PBEsol and then RPBE and then r²SCAN (83 atoms): 2,756 s on 16 vCPUs (AMD EPYC).", "a core hole of a slab in VASP, in PBEsol and then RPBE and then r²SCAN, 4 runs (83 atoms): 2,420 to 4,842 s each on 16 vCPUs (AMD EPYC)."]}